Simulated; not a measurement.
{"case": "As in place of P at the interface of Au(001) on InP(001)", "method": "The results below are calculated by density functional theory, and not measured. Each follows the name of its functional. The learned potential PET-MAD relaxed 54 starting structures. From its lowest, r²SCAN in our DFT code (PAW, 500 eV, Gaussian smearing of 0.1 eV) relaxed 4 to 0.02 eV/Å on a shifted 3×3 k-mesh, and gave the listed sites' values on 5×5. The slab has a dipole correction. Its two ends are held, at the distance that PET-MAD's relaxation or else the clean cell gave, unless r²SCAN's stress across it was over 0.3 GPa and so reset that. HSE06, also in our DFT code, ran on the whole cell at r²SCAN's structures. Its value is its difference from r²SCAN on 3×3, added to r²SCAN's. Taking that on 2×2 instead moves the energies and shifts that are given by up to 0.01 eV. For 3 of HSE06's sites our DFT code warned that a state with a gap or unpaired electrons might lie lower, which wasn't pursued. Band edges are the bulk crystal's in the same functional, placed in the cell by the potential at its atoms. For the lower density, only each region's lowest site, and any undistorted rival of a distorted one, were relaxed again by r²SCAN in a wider cell, with spin where they had it and values on 3×3. The meshes leave a change of under about 0.03 eV between the densities unresolved. A site has spin only where a moment is given. Nothing has spin–orbit coupling.", "check_against_measurements": "Too few measurements were found to check this method on compounds: r²SCAN missed 5 measured shifts of the barrier, all but one by hydrogen at an unknown density, by 0.06 eV (root mean square), against 0.14 eV for guessing no change. At contacts on Si and Ge the same method failed its checks of both segregation energies and shifts. No measurement tested a segregation or partition energy at a contact on a compound, which site is lowest, the barriers themselves, or any value in HSE06 or at the lower density.", "numerical_checks": "In 24 cases at contacts, r²SCAN single points in VASP came within 0.08 eV of our DFT code's for one segregation energy each and any shift, and a finer k-mesh moved those by up to 0.04 eV. A longer search found no lower site for that energy but for a form of Se in Si that only a dense sheet can take. A slab thinner by a fifth moved four dopants' energies at one contact by up to 0.07 eV from the semiconductor's interior and 0.13 eV from the metal's.", "limits": "This is one ordered interface at 0 K, with one dopant atom in each cell. It has no steps, dislocations, vacancies, clusters or second phases, which can dominate a real sample, and nothing tests whether so much of the dopant would dissolve.", "interface": "Calculated figures here are r²SCAN's, unless another method is named. Au (fcc, space group Fm-3m, with a = 4.12 Å before straining) is laid with its (001) face on InP(001), and its [1 0 0] direction along the semiconductor's [1 1 0]. The semiconductor has r²SCAN's own lattice, and the contact is strained to fit it, by +1.3% both along that direction and across it. This orientation was picked because it fits a small cell, and needn't be the one in which a real film grows. The InP ends in a plane of 4 In. The next plane has 8 Au, and the one over it 8 Au. The bonds from the semiconductor to the contact, up to 1.2 times the sum of the covalent radii, are 16 In–Au of 2.78 to 2.93 Å. The slab has 28 Å of the semiconductor under 14 Å of the contact. The contact's far face is held on the strained crystal's sites, and is bare. Hydrogen closes 6 of the 8 bonds of the semiconductor's far face, and lone pairs fill the rest. The learned potential PET-MAD searched over where each crystal ends and how the two lie, with single atoms of Au added or removed, and r²SCAN relaxed 10 of its lowest structures. The lowest of those was taken, with chemical potentials in the middle of their range. Short anneals with that potential then found no lower arrangement of the same atoms. The search may have missed a lower structure, and kept only abrupt ones, so any mixing or further reaction of the two crystals is left out. The structure wasn't compared with a measured one.", "definitions": "The segregation energy is that of the cell with As on the lowest site found at the interface, less that with it on the lowest found in one side's interior, both in place of P. It is negative where the dopant prefers the interface, which reaches from about 5.7 Å under the boundary to 4.1 Å over it. The boundary is the height at which InP, below, meets Au. The energies in sites count from that lowest site at the interface. Every cell is neutral and has one dopant, so in an interior too the dopants form a sheet. Its carriers can pass to the other side, 1 to 2 nm away, so that reference isn't a bulk crystal's at a set Fermi level. The shift is the doped cell's barrier for electrons less the clean cell's, from the electrostatic potential at the deep atoms of each side, so that it includes any band bending in the first 1 to 2 nm. The barrier for holes changes by as much the other way. A barrier lies between the Fermi level and a band edge of bulk InP, and is negative where the Fermi level is in that band. It wasn't tried in place of In or Au or as an interstitial, where it may lie lower.", "dopant_density_in_1e14_per_cm2": 1.43, "segregation_energy_eV": {"from the interior of InP": {"r2SCAN": -0.05, "HSE06": -0.06}}, "electron_barrier_shift_eV": {"r2SCAN": 0.0, "HSE06": 0.0}, "lowest_site_at_the_interface": {"relaxed_in": "r2SCAN", "place": "the second atomic layer of InP", "sort": "in place of P", "height_over_the_boundary_A": -2.5, "neighbours": "4 In at 2.63 to 2.66 Å", "replaces_atom": 73}, "barriers_eV": {"r2SCAN": {"clean": {"for electrons": 0.35, "for holes": 0.68}, "doped": {"for electrons": 0.35, "for holes": 0.68}}, "HSE06": {"clean": {"for electrons": 0.46, "for holes": 0.89}, "doped": {"for electrons": 0.46, "for holes": 0.89}}}, "at_a_lower_density_in_r2SCAN": {"dopant_density_in_1e14_per_cm2": 0.72, "segregation_energy_eV": {"from the interior of InP": -0.06}, "electron_barrier_shift_eV": -0.01, "neighbours_at_the_interface": "4 In at 2.63 to 2.66 Å"}, "sites": [{"relaxed_in": "r2SCAN", "place": "the interior of InP", "sort": "in place of P", "height_over_the_boundary_A": -14.3, "neighbours": "4 In at 2.62 Å", "replaces_atom": 38, "counts_as_the_interface": false, "energy_eV": {"r2SCAN": 0.05, "HSE06": 0.06}}, {"relaxed_in": "r2SCAN", "place": "the sixth atomic layer of InP", "sort": "in place of P", "height_over_the_boundary_A": -8.4, "neighbours": "4 In at 2.62 Å", "replaces_atom": 42, "counts_as_the_interface": false, "energy_eV": {"r2SCAN": 0.05}}, {"relaxed_in": "r2SCAN", "place": "the fourth atomic layer of InP", "sort": "in place of P", "height_over_the_boundary_A": -5.5, "neighbours": "4 In at 2.62 Å", "replaces_atom": 71, "counts_as_the_interface": true, "energy_eV": {"r2SCAN": 0.05, "HSE06": 0.05}, "electron_barrier_shift_eV": {"r2SCAN": 0.0, "HSE06": 0.0}}, {"relaxed_in": "r2SCAN", "place": "the second atomic layer of InP", "sort": "in place of P", "height_over_the_boundary_A": -2.5, "neighbours": "4 In at 2.63 to 2.66 Å", "replaces_atom": 73, "counts_as_the_interface": true, "energy_eV": {"r2SCAN": 0.0, "HSE06": 0.0}, "electron_barrier_shift_eV": {"r2SCAN": 0.0, "HSE06": 0.0}}], "change_in_an_electrons_potential_energy": {"about": "In r²SCAN, with the dopant on that lowest site: the median over the other atoms in slices of 4 Å, against the deep atoms of InP.", "height_over_the_boundary_A": [-29, -26, -22, -18, -14, -10, -6, -2, 2, 6, 10, 14], "eV": [0.0, 0.0, 0.0, 0.0, 0.0, 0.0, 0.0, 0.01, 0.0, 0.0, 0.0, 0.0]}, "structures": {"about": "Cartesian positions in Å, both relaxed in r²SCAN. The doped one has the lowest site at the interface, and began from PET-MAD's relaxed structure. Atoms count from 1.", "cell": [[8.3535, 0.0, 0.0], [0.0, 8.3535, 0.0], [0.0, 0.0, 58.1638]], "boundary_z": 36.5, "held_atoms": [1, 2, 8, 9, 15, 16, 22, 23, 29, 30, 31, 32, 33, 34, 114, 115, 119, 120, 124, 125, 129, 130, 134, 135, 139, 140, 144, 145, 149, 150], "clean": ["P 4.171 6.384 7.728", "In 6.073 2.080 9.005", "P 6.258 4.172 10.475", "In 8.348 0.027 11.955", "P 8.349 2.090 13.452", "In 2.071 6.266 14.910", "P 2.084 0.001 16.388", "P 4.171 1.966 7.344", "In 6.446 6.257 9.005", "P 6.262 8.349 10.475", "In 8.348 4.154 11.955", "P 8.349 6.267 13.412", "In 2.096 2.089 14.910", "P 2.084 4.177 16.387", "P 8.348 6.140 7.344", "In 2.270 2.080 9.005", "P 2.085 4.172 10.475", "In 4.172 8.331 11.954", "P 4.172 2.090 13.412", "In 6.273 6.266 14.910", "P 6.261 0.001 16.388", "P 8.348 2.206 7.728", "In 1.896 6.257 9.005", "P 2.082 8.349 10.475", "In 4.172 4.204 11.955", "P 4.172 6.267 13.452", "In 6.248 2.089 14.910", "P 6.261 4.177 16.388", "H 4.171 7.615 7.033", "H 4.171 5.523 6.611", "H 4.171 3.371 7.124", "H 8.348 7.545 7.121", "H 8.348 3.435 7.030", "H 8.348 1.341 6.614", "In 4.173 4.180 17.865", "P 4.173 6.265 19.346", "In 6.260 2.088 20.821", "P 6.262 4.176 22.299", "In 8.350 -0.001 23.777", "P 8.350 2.087 25.255", "In 2.085 6.263 26.733", "P 2.086 -0.002 28.211", "In 4.174 4.174 29.689", "In 4.173 8.350 17.865", "P 4.173 2.088 19.341", "In 6.263 6.264 20.821", "P 6.262 -0.001 22.299", "In 8.350 4.175 23.777", "P 8.350 6.264 25.255", "In 2.086 2.086 26.733", "P 2.086 4.175 28.211", "In 4.174 -0.003 29.689", "In 8.349 4.174 17.865", "P 8.350 6.265 19.341", "In 2.086 2.088 20.821", "P 2.085 4.176 22.299", "In 4.173 -0.002 23.777", "P 4.174 2.087 25.255", "In 6.262 6.263 26.733", "P 6.262 -0.002 28.211", "In 8.351 4.174 29.689", "In 8.349 0.003 17.865", "P 8.350 2.088 19.346", "In 2.083 6.264 20.821", "P 2.085 -0.001 22.299", "In 4.173 4.176 23.777", "P 4.174 6.264 25.255", "In 6.262 2.086 26.733", "P 6.262 4.175 28.211", "In 8.351 -0.003 29.689", "P 8.351 6.262 31.167", "In 2.086 2.085 32.646", "P 2.086 4.173 34.131", "In 4.175 8.349 35.672", "P 4.174 6.262 31.167", "In 6.263 2.085 32.646", "P 6.263 4.174 34.131", "In 8.351 8.350 35.672", "Au 2.087 8.349 37.694", "Au -0.001 8.348 39.647", "Au 6.264 8.348 41.641", "Au -0.001 2.084 37.509", "Au 6.264 2.083 39.666", "Au 4.176 2.083 41.650", "Au 6.264 8.349 37.694", "Au 4.176 8.348 39.647", "Au 2.088 8.348 41.641", "Au 4.175 2.084 37.509", "Au 2.087 2.083 39.666", "Au -0.001 2.083 41.650", "P 8.351 2.086 31.167", "In 2.086 6.262 32.646", "P 2.086 8.350 34.131", "In 4.175 4.173 35.672", "P 4.174 2.086 31.167", "In 6.263 6.262 32.646", "P 6.263 8.350 34.131", "In 8.352 4.173 35.672", "Au 2.087 4.172 37.694", "Au -0.001 4.172 39.647", "Au 6.264 4.171 41.641", "Au -0.001 6.261 37.509", "Au 6.264 6.260 39.666", "Au 4.176 6.259 41.650", "Au 6.264 4.172 37.694", "Au 4.176 4.172 39.647", "Au 2.088 4.171 41.641", "Au 4.175 6.261 37.509", "Au 2.087 6.260 39.666", "Au -0.001 6.259 41.650", "Au 2.088 2.082 43.654", "Au 0.000 2.081 45.658", "Au 6.265 2.080 47.652", "Au 4.174 2.080 49.652", "Au 2.064 2.080 51.664", "Au 0.000 8.347 43.646", "Au 6.265 8.346 45.652", "Au 4.177 8.346 47.648", "Au 2.086 8.345 49.652", "Au 8.330 8.345 51.664", "Au 2.088 6.259 43.654", "Au 0.000 6.258 45.658", "Au 6.265 6.257 47.652", "Au 4.174 6.256 49.652", "Au 2.064 6.256 51.664", "Au 0.000 4.170 43.646", "Au 6.265 4.170 45.652", "Au 4.177 4.169 47.648", "Au 2.086 4.168 49.652", "Au 8.330 4.168 51.664", "Au 6.265 2.082 43.654", "Au 4.177 2.081 45.658", "Au 2.088 2.080 47.652", "Au 8.351 2.080 49.652", "Au 6.241 2.080 51.664", "Au 4.176 8.347 43.646", "Au 2.089 8.346 45.652", "Au 0.000 8.346 47.648", "Au 6.262 8.345 49.652", "Au 4.153 8.345 51.664", "Au 6.265 6.259 43.654", "Au 4.177 6.258 45.658", "Au 2.088 6.257 47.652", "Au 8.351 6.256 49.652", "Au 6.241 6.256 51.664", "Au 4.176 4.170 43.646", "Au 2.089 4.170 45.652", "Au 0.000 4.169 47.648", "Au 6.262 4.168 49.652", "Au 4.153 4.168 51.664"], "doped": ["P 4.171 6.384 7.695", "In 6.073 2.080 8.973", "P 6.258 4.173 10.442", "In 8.348 0.027 11.922", "P 8.348 2.090 13.418", "In 2.071 6.265 14.876", "P 2.083 0.000 16.353", "P 4.171 1.966 7.311", "In 6.446 6.257 8.972", "P 6.261 8.349 10.442", "In 8.348 4.154 11.921", "P 8.348 6.267 13.379", "In 2.096 2.089 14.876", "P 2.084 4.177 16.353", "P 8.348 6.140 7.311", "In 2.270 2.080 8.973", "P 2.085 4.173 10.442", "In 4.172 8.331 11.921", "P 4.172 2.090 13.379", "In 6.273 6.265 14.875", "P 6.260 0.000 16.352", "P 8.348 2.206 7.696", "In 1.896 6.257 8.972", "P 2.082 8.349 10.442", "In 4.171 4.203 11.922", "P 4.172 6.267 13.418", "In 6.248 2.089 14.875", "P 6.260 4.177 16.353", "H 4.171 7.615 7.000", "H 4.171 5.523 6.578", "H 4.171 3.371 7.091", "H 8.348 7.545 7.089", "H 8.348 3.435 6.997", "H 8.348 1.341 6.581", "In 4.172 4.179 17.831", "P 4.173 6.265 19.310", "In 6.259 2.086 20.786", "P 6.261 4.175 22.263", "In 8.350 -0.002 23.742", "P 8.351 2.088 25.218", "In 2.084 6.261 26.698", "P 2.084 -0.003 28.174", "In 4.173 4.173 29.659", "In 4.172 8.349 17.830", "P 4.173 2.087 19.305", "In 6.262 6.264 20.786", "P 6.261 -0.002 22.265", "In 8.351 4.174 23.738", "P 8.351 6.260 25.217", "In 2.085 2.087 26.699", "P 2.084 4.174 28.180", "In 4.181 -0.004 29.641", "In 8.348 4.173 17.831", "P 8.348 6.265 19.305", "In 2.085 2.086 20.785", "P 2.084 4.175 22.260", "In 4.172 -0.003 23.742", "P 4.171 2.088 25.217", "In 6.261 6.256 26.691", "P 6.261 -0.004 28.158", "In 8.349 4.173 29.659", "In 8.348 0.002 17.830", "P 8.348 2.087 19.310", "In 2.082 6.264 20.784", "P 2.084 -0.002 22.264", "In 4.171 4.175 23.738", "P 4.171 6.260 25.218", "In 6.261 2.090 26.691", "P 6.261 4.173 28.177", "In 8.341 -0.004 29.641", "P 8.341 6.269 31.128", "In 2.084 2.043 32.591", "As 2.085 4.173 34.132", "In 4.174 8.346 35.664", "P 4.181 6.269 31.128", "In 6.261 2.075 32.622", "P 6.261 4.171 34.098", "In 8.350 8.346 35.664", "Au 2.086 8.349 37.690", "Au -0.002 8.346 39.652", "Au 6.264 8.346 41.648", "Au 0.000 2.073 37.516", "Au 6.263 2.077 39.676", "Au 4.172 2.082 41.653", "Au 6.263 8.348 37.694", "Au 4.175 8.346 39.652", "Au 2.087 8.346 41.642", "Au 4.172 2.073 37.516", "Au 2.086 2.083 39.664", "Au 0.002 2.082 41.653", "P 8.342 2.077 31.127", "In 2.085 6.305 32.591", "P 2.085 8.350 34.119", "In 4.230 4.173 35.697", "P 4.181 2.077 31.127", "In 6.261 6.267 32.623", "P 6.261 8.348 34.119", "In 8.293 4.172 35.697", "Au 2.086 4.169 37.688", "Au 0.002 4.170 39.650", "Au 6.264 4.169 41.641", "Au 0.000 6.268 37.516", "Au 6.263 6.262 39.675", "Au 4.172 6.257 41.653", "Au 6.263 4.168 37.715", "Au 4.171 4.171 39.650", "Au 2.087 4.170 41.645", "Au 4.172 6.269 37.517", "Au 2.086 6.258 39.662", "Au 0.002 6.257 41.653", "Au 2.088 2.080 43.656", "Au 0.000 2.080 45.659", "Au 6.265 2.080 47.652", "Au 4.174 2.080 49.652", "Au 2.064 2.080 51.664", "Au 0.000 8.346 43.649", "Au 6.265 8.345 45.653", "Au 4.176 8.345 47.649", "Au 2.086 8.345 49.652", "Au 8.330 8.345 51.664", "Au 2.087 6.258 43.656", "Au 0.000 6.257 45.659", "Au 6.265 6.257 47.653", "Au 4.174 6.257 49.652", "Au 2.064 6.257 51.664", "Au -0.002 4.169 43.648", "Au 6.265 4.169 45.654", "Au 4.176 4.169 47.649", "Au 2.086 4.168 49.652", "Au 8.330 4.168 51.664", "Au 6.264 2.082 43.655", "Au 4.176 2.080 45.659", "Au 2.088 2.080 47.653", "Au 8.351 2.080 49.652", "Au 6.241 2.080 51.664", "Au 4.176 8.346 43.649", "Au 2.088 8.345 45.654", "Au 0.000 8.345 47.649", "Au 6.262 8.345 49.652", "Au 4.153 8.345 51.664", "Au 6.264 6.256 43.655", "Au 4.176 6.257 45.659", "Au 2.088 6.257 47.653", "Au 8.351 6.257 49.652", "Au 6.241 6.257 51.664", "Au 4.177 4.169 43.648", "Au 2.088 4.169 45.653", "Au 0.000 4.169 47.649", "Au 6.262 4.168 49.652", "Au 4.153 4.168 51.664"]}, "run_times": ["r²SCAN relaxation in our DFT code, 6 runs (150 atoms): 439 to 619 s each on 16 vCPUs (AMD EPYC).", "search of the dopant's sites with the learned potential PET-MAD (150 atoms): 198 s on 16 vCPUs (AMD EPYC).", "r²SCAN single point in our DFT code, 13 runs (150 atoms): 125 to 1,101 s each on 16 vCPUs (AMD EPYC).", "r²SCAN single point in our DFT code, 6 runs (150 to 300 atoms): 305 to 1,048 s each on 32 vCPUs (AMD EPYC).", "HSE06 single point in our DFT code, 4 runs (150 atoms): 531 to 855 s each on 60 vCPUs (AMD EPYC, Intel Xeon).", "HSE06 single point in our DFT code, 4 runs (150 atoms): 297 to 350 s each on 32 vCPUs (AMD EPYC).", "r²SCAN relaxation in our DFT code, 6 runs (300 atoms): 419 to 800 s each on 32 vCPUs (AMD EPYC).", "r²SCAN band edges of a bulk crystal in our DFT code, 2 runs (2 atoms): 6 to 7 s each on 16 vCPUs (AMD EPYC).", "HSE06 band edges of a bulk crystal in our DFT code (2 atoms): 11 s on 16 vCPUs (AMD EPYC)."]}